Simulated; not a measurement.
{"formula": "Li2CuO2", "space_group": "Immm", "property": "magnetic ordering temperature, exchange couplings and magnons", "method": {"name": "r²SCAN+U (U = 3 eV on Cu) fit to collinear orders' energies, with a classical Monte Carlo", "program": "The DFT code and UppASD 6.0.2", "known_error": "Our tests had too few crystals with such spins to give its error."}, "notes": ["These values belong to the calculated collinear order, which may well not be the real one, and another order would have others.", "The couplings are from the energies of collinear orders, with the relaxed crystal held. 20 runs were made, in cells of up to 20 atoms. The k-meshes have 48 to 120 points.", "Without a U, this fit gave KCuF₃ five times its measured temperature, so with spins on Cu its temperatures may be far too high.", "The model leaves out anisotropy, which can hold a collinear order against a small gain.", "The Curie–Weiss temperature is much rougher than an ordering temperature, and can have the wrong sign where couplings compete.", "A coupling's neighbours are the number of such pairs that an atom of its first site has, on average.", "With the same couplings, quantum spins S would have mean-field and Curie–Weiss temperatures (S + 1)/S times as large as these classical ones.", "With a U the couplings and magnons may still be too strong. Classical spins order too low, which can hide that in the temperature.", "The remaining notes are on the crystal's structure and ground state.", "In our tests on ten oxides and oxychlorides of divalent Cu, the gap in r²SCAN with a U missed measured ones by 0.4 eV on average, and was from 1.0 too narrow to 0.4 too wide.", "r²SCAN+U can choose the wrong magnetic order, or give one to a crystal that really has none."], "caution": "Some of these results are doubtful; see the notes after them.", "structure": {"cell": {"a": 2.861, "b": 3.649, "c": 9.295}, "sites": [["Li", "4i", 0, 0, 0.2878], ["Cu", "2a", 0, 0, 0], ["O", "4j", 0.5, 0, 0.1436]], "relaxed_in": "r²SCAN+U (U = 3 eV on Cu)", "starting_structure": "a measured one from the Crystallography Open Database"}, "values": {"neel_temperature_K": null, "mean_field_temperature_K": null, "curie_weiss_temperature_K": 23, "model_keeps_the_order": false, "magnon_bandwidth_meV": null, "mean_spins_with_what_they_induce_μB": {"Cu": 1.0}, "chief_couplings": [{"pair": "Cu–Cu", "distance_Å": 2.86, "neighbours": 2, "spins": "parallel", "J_meV": 7.3}, {"pair": "Cu–Cu", "distance_Å": 3.65, "neighbours": 2, "spins": "parallel", "J_meV": -0.32}, {"pair": "Cu–Cu", "distance_Å": 4.64, "neighbours": 4, "spins": "parallel", "J_meV": -0.1}, {"pair": "Cu–Cu", "distance_Å": 5.19, "neighbours": 8, "spins": "opposed", "J_meV": 0.05}, {"pair": "Cu–Cu", "distance_Å": 5.72, "neighbours": 2, "spins": "parallel", "J_meV": -2.25}, {"pair": "Cu–Cu", "distance_Å": 6.58, "neighbours": 8, "spins": "opposed", "J_meV": -0.42}, {"pair": "Cu–Cu", "distance_Å": 6.79, "neighbours": 4, "spins": "parallel", "J_meV": -0.01}]}, "measured": ["The measured magnetic order is antiferromagnetic, in ferromagnetic layers that alternate along the 9.4 Å axis, by neutron diffraction, on a powder, at low temperature (quoted by Zoghlin et al., arXiv:2303.15639, 2023).", "The measured Néel temperature is 9 K, by susceptibility and heat capacity, on a single crystal (Chung et al., arXiv:cond-mat/0308209, 2003).", "The measured top of the magnon band is about 40 meV, at 5 K, by inelastic neutron scattering, on a single crystal (Zoghlin et al., arXiv:2303.15639, 2023).", "A real order can be non-collinear, or repeat over a longer distance than any of the few arrangements that are calculated.", "A measured magnon band includes the anisotropy, and may be that of a non-collinear order."], "ground_state": {"method": "r²SCAN+U", "program": "dft", "energy_above_hull_meV_per_atom": 0, "magnetic_order": "antiferromagnetic"}, "notes_on_the_results": {"notes": ["They are fitted to E = −Σ J e·e over pairs of unit vectors, so a positive J favours parallel spins. There are 7 couplings, out to 6.8 Å, which take in those of longer bonds. The fit misses the energies by 0.01 meV per spin, where those energies span 16 meV per spin.", "All of one atom's couplings add up to: Cu +12.0 meV. In such a sum each counts as positive where it favours this order. In the model, parallel spins lie 3.0 meV per spin above this order, with the structure held.", "Cooled in UppASD, the model ends in a spiral or canted state, 0.09 meV per spin below this order. That gain is 1.4% of the cooled state's energy. In that state the Cu–Cu pairs at 3.65 Å that are parallel in this order have a mean cosine of 0.00, and the Cu–Cu pairs at 6.58 Å that are opposed in this order have a mean cosine of −0.71.", "In a classical Monte Carlo (UppASD) the cooled state orders at 12 K, against 47 K in mean field. Since that state isn't the collinear order that was calculated, neither of its temperatures is given as a value."]}, "run_times": {"this_property": ["r²SCAN+U single point, 16 runs (spin-polarised): from 8 s (10 atoms, 100 k-points) to 20 s (20 atoms, 54 k-points) on 4 vCPUs (AMD EPYC), summing to 3.5 min.", "r²SCAN+U single point, 4 runs (20 atoms, 60 k-points, spin-polarised): 11 to 12 s each on 16 vCPUs (AMD EPYC), summing to 45 s.", "UppASD, classical Heisenberg Monte Carlo temperature scan with the model's ground state (2 spins and 30 couplings per cell, supercells of some thousands of spins): 38 s on 16 vCPUs (AMD EPYC).", "Together these used 36 vCPU-minutes."]}}